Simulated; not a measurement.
{"formula": "Cs4BeSb2", "space_group": "R-3m", "property": "Bader charges", "method": {"name": "r²SCAN+rVV10, with Bader's analysis of the density", "program": "our DFT code", "known_error": "In our tests on over 100 crystals, our DFT code's and VASP's mean charges of an element differed by 0.01 e in the median, and by about 0.3 e at most, in perchlorates, where our DFT code's match a calculation with all the electrons."}, "notes": ["A Bader charge is not an oxidation state: in a salt it's usually smaller, and in an alloy it also counts how the atoms share the space.", "Our own script averages the atoms' charges, and gives any maximum of the density on a bond between two like atoms of a non-metal or metalloid to those atoms.", "The values leave out spin–orbit coupling.", "The remaining notes are on the crystal's structure and ground state.", "The gap in r²SCAN+rVV10 is typically 20 to 30% too narrow, by our tests."], "structure": {"cell": {"a": 6.381, "c": 29.256}, "sites": [["Cs", "6c", 0, 0, 0.2077], ["Cs", "6c", 0, 0, 0.3634], ["Be", "3a", 0, 0, 0], ["Sb", "6c", 0, 0, 0.0775]], "relaxed_in": "r²SCAN+rVV10", "starting_structure": "a calculated one, made by putting other elements into a structure from the Materials Project or the Crystallography Open Database and relaxing it with the learned potential PET-OMat"}, "values": {"mean_charges_e": {"Cs": 0.7, "Be": 1.35, "Sb": -2.08}, "mean_basin_volumes_Å3": {"Cs": 44.1, "Be": 6.1, "Sb": 70.3}}, "ground_state": {"method": "r²SCAN+rVV10", "program": "our DFT code", "energy_above_hull_meV_per_atom": 4, "magnetic_order": "none"}, "notes_on_the_results": {"notes": ["The basins leave out 6% of the cell, where the density is under 0.001 electrons per bohr³."]}, "run_times": {"this_property": ["Our DFT code, r²SCAN+rVV10 single point with Bader charges (7 atoms, 108 k-points): 23 s on 4 vCPUs (Intel Xeon)."]}}